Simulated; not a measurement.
{"material": "Cu₃Au(111) on TiSi₂(111) (C49 structure)", "family": "metal films on silicides and a germanide", "design": {"metal": "Cu3Au(111)", "substrate": "C49-TiSi2(111)"}, "interface": "Cu₃Au(111) on TiSi₂(111) (C49 structure)", "metal_structure": "L1₂", "model": "A clean film on a clean face, at 0 K. It is strained to a common cell with at least six of its atoms to a layer, and never to a smaller one or a multiple of that, even where the two lattices match, so it usually meets the face at many different sites. The work of adhesion is the work to part them, or twice the metal's surface energy if that is less. The contact angle follows from it by the Young–Dupré equation.", "method": "r²SCAN+rVV10 with PAW at 450 eV, in the DFT code. The learned potential PET-MAD searched for the face's reconstruction and the film's placing, and DFT relaxed the lowest that it found, with the ceramic's lower half held and the film's outer layers rigid. There is no dipole correction. Each material's crystal and surface energy, and an insulator's band edges, were calculated once beforehand, and aren't among this design's timed runs.", "check_against_measurements": {"summary": "No measurement of wetting was found for these crystals, so the values are unchecked. On insulating oxides and halides, the same method's changes were 0.73 J/m² off, against 0.84 for predicting none.", "properties": {}}, "warnings": ["The film is perfectly ordered, and none of its elements is let gather at a face. Its contact angle is only formal."], "work_of_adhesion_J_per_m2": 2.54, "work_to_part_J_per_m2": 2.54, "work_to_part_before_sides_relax_J_per_m2": 3.0, "work_to_part_by_PET_MAD_J_per_m2": 2.13, "given_back_as_sides_relax_J_per_m2": {"film": 0.4, "ceramic": 0.06}, "contact_angle_degrees": 56, "metal_surface_energy_J_per_m2": 1.63, "ceramic_surface_energy_mean_of_both_faces_J_per_m2": 1.95, "first_layer_above_highest_ceramic_atom_angstrom": 1.66, "first_layer_to_nearest_ceramic_atom": {"Au–Si": {"least_angstrom": 2.47, "mean_angstrom": 2.69, "film_atoms": 3, "film_atoms_near_the_least": 2, "near_means_within_angstrom": 0.35}, "Au–Ti": {"least_angstrom": 2.92, "mean_angstrom": 3.34, "film_atoms": 3, "film_atoms_near_the_least": 2, "near_means_within_angstrom": 0.35}, "Cu–Si": {"least_angstrom": 2.34, "mean_angstrom": 2.43, "film_atoms": 9, "film_atoms_near_the_least": 9, "near_means_within_angstrom": 0.35}, "Cu–Ti": {"least_angstrom": 2.75, "mean_angstrom": 3.2, "film_atoms": 9, "film_atoms_near_the_least": 5, "near_means_within_angstrom": 0.35}}, "in_the_top_angstrom_of_a_cell_of_the_bare_face": "3 Si and 1 Ti", "area_angstrom2": 68.6, "film_principal_strains": [0.0035, -0.0468], "angle_as_laid_between_film_shortest_in_plane_bond_and_face_shortest_repeat_degrees": 0.0, "k_mesh": [5, 2, 1], "crystals": ["TiSi₂ is indexed in Cmcm, with a = 3.521 Å, b = 13.469 Å, c = 3.562 Å, as DFT relaxed it. It started from the Materials Project's entry mp-1077503, which PET-MAD relaxed first.", "Cu₃Au is indexed in Pm-3m, with a = 3.716 Å, as DFT relaxed it. It started from the Crystallography Open Database's entry 9013496, which PET-MAD relaxed first."], "structure_relaxed_by_PET_MAD": {"cell_angstrom": [[0.891, 4.929, 0.0], [-13.922, 0.0, 0.0], [0.0, 0.0, 28.457]], "elements": ["Si", "Si", "Ti", "Ti", "Ti", "Ti", "Si", "Si", "Si", "Si", "Si", "Si", "Si", "Si", "Ti", "Ti", "Ti", "Ti", "Si", "Si", "Si", "Si", "Si", "Si", "Si", "Si", "Ti", "Ti", "Ti", "Ti", "Si", "Si", "Si", "Si", "Si", "Si", "Si", "Si", "Ti", "Ti", "Ti", "Ti", "Si", "Si", "Si", "Si", "Si", "Si", "Cu", "Cu", "Cu", "Cu", "Cu", "Cu", "Cu", "Cu", "Cu", "Au", "Au", "Au", "Cu", "Cu", "Cu", "Cu", "Cu", "Cu", "Cu", "Cu", "Cu", "Au", "Au", "Au", "Cu", "Cu", "Cu", "Cu", "Cu", "Cu", "Cu", "Cu", "Cu", "Au", "Au", "Au", "Cu", "Cu", "Cu", "Cu", "Cu", "Cu", "Cu", "Cu", "Cu", "Au", "Au", "Au"], "positions_angstrom": [[-6.299, 2.991, 5.5], [-13.26, 2.991, 5.5], [-0.333, 0.614, 5.846], [-7.294, 0.614, 5.846], [-3.916, 3.774, 6.572], [-10.877, 3.774, 6.572], [-4.792, 1.391, 6.356], [-11.753, 1.391, 6.356], [-1.493, 4.621, 7.154], [-8.454, 4.621, 7.154], [-1.939, 2.167, 7.19], [-8.9, 2.167, 7.19], [-6.308, 0.433, 8.098], [-13.269, 0.433, 8.098], [0.478, 2.98, 8.179], [-6.482, 2.98, 8.179], [-3.852, 1.244, 8.912], [-10.812, 1.244, 8.912], [-3.904, 3.794, 9.05], [-10.864, 3.794, 9.05], [-1.472, 2.079, 9.744], [-8.432, 2.079, 9.744], [-1.036, 4.545, 9.746], [-7.997, 4.545, 9.746], [-5.511, 2.817, 10.532], [-12.474, 2.827, 10.522], [-6.501, 0.448, 10.667], [-13.47, 0.459, 10.684], [-2.964, 3.614, 11.416], [-9.901, 3.611, 11.41], [-4.041, 1.239, 11.5], [-10.995, 1.245, 11.494], [-0.612, 4.465, 12.179], [-7.533, 4.435, 12.185], [-1.06, 2.007, 12.187], [-7.99, 1.985, 12.184], [-5.512, 0.27, 13.25], [-12.469, 0.281, 13.241], [-5.593, 2.826, 13.083], [-12.603, 2.864, 13.02], [-2.969, 1.074, 13.763], [-9.878, 1.037, 13.729], [-3.053, 3.605, 14.248], [-9.986, 3.556, 14.132], [-0.579, 1.887, 14.573], [-7.55, 1.937, 14.593], [-0.157, 4.416, 14.576], [-6.978, 4.403, 14.582], [-11.233, 6.429, 15.383], [-21.148, 3.141, 16.585], [-16.134, 4.728, 16.252], [-13.463, 5.542, 16.63], [-22.669, 7.244, 16.187], [-18.729, 3.99, 15.903], [-11.766, 3.954, 15.619], [-20.72, 5.634, 16.588], [-15.66, 7.223, 16.281], [-13.987, 3.08, 16.682], [-23.319, 4.821, 16.399], [-18.147, 6.438, 16.17], [-13.183, 4.223, 18.767], [-22.224, 5.874, 18.612], [-18.122, 2.582, 18.481], [-15.708, 3.408, 18.606], [-10.727, 5.05, 18.639], [-19.645, 6.685, 18.625], [-12.738, 6.688, 18.778], [-22.662, 3.404, 18.606], [-17.677, 5.038, 18.43], [-15.234, 5.865, 18.57], [-11.21, 2.595, 18.298], [-20.114, 4.225, 18.657], [-14.199, 6.958, 20.812], [-24.074, 3.672, 20.812], [-19.136, 5.315, 20.812], [-12.621, 2.851, 20.812], [-21.605, 4.494, 20.812], [-16.668, 6.137, 20.812], [-14.644, 4.494, 20.812], [-23.629, 6.137, 20.812], [-19.582, 2.851, 20.812], [-12.176, 5.315, 20.812], [-21.16, 6.958, 20.812], [-17.113, 3.672, 20.812], [-11.204, 6.411, 22.957], [-21.079, 3.125, 22.957], [-16.142, 4.768, 22.957], [-13.673, 5.589, 22.957], [-22.657, 7.232, 22.957], [-18.61, 3.946, 22.957], [-11.65, 3.946, 22.957], [-20.634, 5.589, 22.957], [-15.696, 7.232, 22.957], [-14.118, 3.125, 22.957], [-23.103, 4.768, 22.957], [-18.165, 6.411, 22.957]]}, "structure_relaxed_by_DFT": {"cell_angstrom": [[0.891, 4.929, 0.0], [-13.922, 0.0, 0.0], [0.0, 0.0, 28.457]], "elements": ["Si", "Si", "Ti", "Ti", "Ti", "Ti", "Si", "Si", "Si", "Si", "Si", "Si", "Si", "Si", "Ti", "Ti", "Ti", "Ti", "Si", "Si", "Si", "Si", "Si", "Si", "Si", "Si", "Ti", "Ti", "Ti", "Ti", "Si", "Si", "Si", "Si", "Si", "Si", "Si", "Si", "Ti", "Ti", "Ti", "Ti", "Si", "Si", "Si", "Si", "Si", "Si", "Cu", "Cu", "Cu", "Cu", "Cu", "Cu", "Cu", "Cu", "Cu", "Au", "Au", "Au", "Cu", "Cu", "Cu", "Cu", "Cu", "Cu", "Cu", "Cu", "Cu", "Au", "Au", "Au", "Cu", "Cu", "Cu", "Cu", "Cu", "Cu", "Cu", "Cu", "Cu", "Au", "Au", "Au", "Cu", "Cu", "Cu", "Cu", "Cu", "Cu", "Cu", "Cu", "Cu", "Au", "Au", "Au"], "positions_angstrom": [[-6.299, 2.991, 5.5], [-13.26, 2.991, 5.5], [-0.333, 0.614, 5.846], [-7.294, 0.614, 5.846], [-3.916, 3.774, 6.572], [-10.877, 3.774, 6.572], [-4.792, 1.391, 6.356], [-11.753, 1.391, 6.356], [-1.493, 4.621, 7.154], [-8.454, 4.621, 7.154], [-1.939, 2.167, 7.19], [-8.9, 2.167, 7.19], [-6.308, 0.433, 8.098], [-13.269, 0.433, 8.098], [0.478, 2.98, 8.179], [-6.482, 2.98, 8.179], [-3.852, 1.244, 8.912], [-10.812, 1.244, 8.912], [-3.904, 3.794, 9.05], [-10.864, 3.794, 9.05], [-1.472, 2.079, 9.744], [-8.432, 2.079, 9.744], [-1.036, 4.545, 9.746], [-7.997, 4.545, 9.746], [-5.493, 2.807, 10.538], [-12.456, 2.816, 10.536], [-6.5, 0.43, 10.664], [-13.47, 0.443, 10.682], [-2.975, 3.605, 11.428], [-9.917, 3.609, 11.428], [-4.029, 1.228, 11.507], [-10.984, 1.243, 11.511], [-0.614, 4.454, 12.182], [-7.53, 4.426, 12.204], [-1.055, 1.998, 12.186], [-7.99, 1.977, 12.191], [-5.519, 0.274, 13.252], [-12.448, 0.274, 13.244], [-5.589, 2.816, 13.093], [-12.608, 2.851, 13.06], [-2.983, 1.061, 13.785], [-9.87, 1.017, 13.771], [-3.122, 3.609, 14.253], [-10.021, 3.556, 14.136], [-0.602, 1.865, 14.589], [-7.51, 1.902, 14.608], [-0.15, 4.409, 14.594], [-6.896, 4.389, 14.6], [-11.22, 6.391, 15.408], [-21.111, 3.125, 16.592], [-16.107, 4.717, 16.263], [-13.462, 5.518, 16.64], [-22.619, 7.242, 16.177], [-18.632, 3.922, 16.178], [-11.717, 3.905, 15.724], [-20.705, 5.614, 16.605], [-15.661, 7.209, 16.289], [-13.964, 3.052, 16.678], [-23.3, 4.829, 16.441], [-18.14, 6.387, 16.176], [-13.148, 4.21, 18.762], [-22.186, 5.875, 18.633], [-18.085, 2.581, 18.478], [-15.658, 3.402, 18.616], [-10.69, 5.043, 18.657], [-19.601, 6.672, 18.639], [-12.691, 6.676, 18.772], [-22.622, 3.401, 18.613], [-17.636, 5.025, 18.456], [-15.202, 5.866, 18.581], [-11.17, 2.592, 18.263], [-20.079, 4.215, 18.664], [-14.17, 6.952, 20.802], [-24.045, 3.666, 20.802], [-19.108, 5.309, 20.802], [-12.592, 2.845, 20.802], [-21.577, 4.488, 20.802], [-16.639, 6.131, 20.802], [-14.616, 4.488, 20.802], [-23.6, 6.131, 20.802], [-19.553, 2.845, 20.802], [-12.147, 5.309, 20.802], [-21.131, 6.952, 20.802], [-17.084, 3.666, 20.802], [-11.176, 6.405, 22.948], [-21.051, 3.118, 22.948], [-16.113, 4.762, 22.948], [-13.644, 5.583, 22.948], [-22.629, 7.226, 22.948], [-18.582, 3.94, 22.948], [-11.621, 3.94, 22.948], [-20.605, 5.583, 22.948], [-15.668, 7.226, 22.948], [-14.09, 3.118, 22.948], [-23.074, 4.762, 22.948], [-18.136, 6.405, 22.948]]}, "run_times": ["search of a film's placings with PET-MAD (96 atoms): 106 s on 16 vCPUs (AMD EPYC).", "r²SCAN+rVV10 relaxation of a slab, 5 runs (48 to 96 atoms): 31 to 461 s each on 16 vCPUs (AMD EPYC)."]}